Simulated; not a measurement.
{"material": "amorphous SiO₂/largely crystalline HfO₂ with an oxide layer of 50% Al and 50% Na", "family": "dipole layers between amorphous silica and largely crystalline hafnia", "design": {"dopant": "Na", "codopant": "Al", "share": 50}, "added_cations_1e14_per_cm2": {"Al": 3.63, "Na": 3.63}, "method": "Learned potentials made this structure. NEP89 quenched the two films, and PET-MAD relaxed them, and then, with every mass set to 25 u, melted the middle of the stack at 5000 K, held it at 3200 K for 4.5 ps, cooled it to 1400 K in 9 ps and then to 100 K, and relaxed it. r²SCAN at 500 eV (PAW, Γ point, dipole correction) then relaxed it for up to 12 steps, towards 0.12 eV/Å. Atoms tagged 0 stayed where the potentials put them, and those tagged 2 moved as one body. The undoped stacks' and crystalline oxides' values were calculated beforehand in the DFT code, with the same PAW files. A threshold shift is the vacuum step of a blank, which is the same stack with a layer of HfO₂, less this stack's.", "check_against_measurements": "This method missed its check: for six elements, differences between mean shifts were 0.32 V off, where 0.25 was allowed and predicting no change gives 0.44. That supports a large change's direction, and not its size. The other quantities are unchecked. Measured with Al alone, in other stacks: +40 mV for each 10¹⁴/cm² (Suarez-Segovia et al., IEEE Electron Device Letters), and +0.12 V for 0.56 nm of its oxide (Zheng et al., IEEE Transactions on Electron Devices, 2022). No measured shift was compared for Na.", "limits": "There is no silicon channel, gate metal or fixed charge, and the layer was put at the interface by hand. The potentials have no explicit long-range electrostatics. PET-MAD's energies favour large dipoles more than r²SCAN's do, so it probably exaggerates differences between layers. The slab's free faces can set its gap. The melt's height is fixed by an assumed volume for each oxide, which the added thickness mostly repeats.", "note": "This is one small glass. Its step scatters from glass to glass by 0.6 to 1.2 V, depending on the layer, so only the mean of many is a prediction. A state's shares are as the DFT code divides it among the atoms, and another division would give other shares.", "zero_of_the_shifts": "The blank only adds HfO₂ to HfO₂, which should shift nothing, yet its vacuum step lies 0.26 ± 0.05 V from that of the stack with no layer, for an unknown cause. So the zero of these shifts is unsure by about that much, and those from the blank were mostly more negative than the measured ones.", "threshold_shift_of_all_cells_V": {"mean": -0.811, "standard_error": 0.077, "cells": 125, "mean_from_the_stack_with_no_layer": -0.545}, "r2SCAN": {"vacuum_step_hafnia_less_silica_eV": -1.494, "slab_gap_eV": 3.637, "highest_filled_state_shares": {"Si": 0.06, "O": 0.93, "Hf": 0.0, "Al": 0.0, "Na": 0.01}, "lowest_empty_state_shares": {"Si": 0.02, "O": 0.46, "Hf": 0.51, "Al": 0.01, "Na": 0.01}, "threshold_shift_V": -0.439, "largest_force_left_eV_per_angstrom": 0.064, "dopants": {"Al": {"effective_coordination_number": 4.38, "oxygen_bond_angstrom": 1.812, "share_of_its_oxygens_on_Si": 0.54, "share_of_its_oxygens_on_Hf": 0.54}, "Na": {"effective_coordination_number": 3.16, "oxygen_bond_angstrom": 2.295, "share_of_its_oxygens_on_Si": 0.92, "share_of_its_oxygens_on_Hf": 0.23}}, "Si_O_Si_bridges": 41, "oxygens_on_one_Si": 14, "O_O_bonds": 0}, "structure_from_the_learned_potentials": {"cell_angstrom": [10.5, 10.5, 28.0], "elements": "Si O O O O Si Si O O O Si O Si O O Si Si O Si Si O O O O O O O Si O O Si O O O O O O O Si O Si Si O O Si O Si O O O O Si O O O O Si O O O Si O O Si O O Si O O Si Si Si O Hf Hf O O O O O O O O Hf O Hf O O O O O Hf O Hf O Hf O O O O O Hf Hf O O Hf Hf O O O O O Hf Hf O O O O Hf Hf O O O O Hf Hf O O O O Hf Hf O O Hf Hf O Hf Hf O O O Hf O Al O Al O Na Al O Al O Na Na O O Na O O", "tags": "0000010110110111001010101011001011000011011001010110110111100001101001002212221211111122212121211221211122121112221111221221121112222221122122111111111111111111", "positions_angstrom": [[2.89, 8.423, 5.646], [7.888, 6.806, 5.994], [8.286, 2.009, 6.973], [9.665, 8.575, 5.498], [4.387, 8.602, 5.071], [6.858, 2.741, 15.073], [6.776, 9.222, 8.528], [5.689, 2.168, 10.523], [7.699, 1.428, 14.549], [8.072, 8.752, 7.664], [4.084, 8.996, 13.139], [1.301, 5.936, 14.595], [1.938, 3.24, 6.713], [7.002, 0.274, 9.139], [9.663, 9.688, 14.031], [9.757, 5.404, 9.633], [1.843, 8.073, 8.187], [3.144, 2.26, 6.234], [7.857, 5.843, 11.898], [1.388, 6.0, 6.188], [1.364, 2.455, 10.632], [4.971, 0.527, 5.481], [4.848, 8.376, 11.849], [1.742, 9.541, 5.289], [8.928, 6.303, 10.753], [8.966, 5.626, 8.182], [0.861, 5.694, 9.927], [7.582, 5.616, 14.805], [0.643, 9.047, 7.646], [0.4, 2.81, 6.409], [1.434, 2.751, 12.213], [2.182, 4.626, 5.95], [3.905, 6.461, 10.252], [7.962, 6.163, 16.261], [7.006, 9.18, 5.236], [5.868, 2.868, 5.925], [1.496, 6.551, 7.719], [10.315, 5.756, 5.89], [2.202, 6.524, 10.456], [6.159, 8.139, 9.611], [8.16, 8.385, 6.069], [9.253, 3.33, 11.57], [1.047, 1.337, 13.01], [10.125, 0.452, 6.018], [8.85, 5.644, 6.559], [2.41, 0.795, 8.882], [0.329, 9.528, 6.108], [1.971, 8.02, 9.802], [4.987, 1.571, 7.985], [2.879, 3.128, 12.809], [2.057, 6.216, 12.026], [9.874, 1.693, 6.99], [3.034, 7.817, 13.744], [6.329, 6.216, 11.4], [2.157, 7.042, 5.211], [8.215, 6.311, 13.415], [5.283, 7.281, 10.717], [9.532, 3.825, 10.031], [4.859, 9.244, 14.529], [5.635, 9.435, 7.401], [4.702, 1.822, 6.392], [6.578, 3.609, 8.287], [3.113, 8.473, 7.263], [2.466, 6.274, 13.574], [3.412, 10.401, 12.69], [1.97, 3.516, 8.298], [1.456, 1.997, 9.066], [10.328, 1.296, 8.475], [8.047, 4.34, 6.095], [6.119, 2.003, 9.044], [7.188, 3.207, 6.817], [5.518, 9.542, 5.787], [3.405, 2.172, 21.102], [10.404, 0.701, 22.495], [0.418, 9.336, 15.619], [6.9, 2.171, 21.106], [5.15, 4.659, 22.871], [5.156, 7.1, 22.922], [10.086, 6.008, 18.058], [5.156, 9.908, 22.868], [9.023, 1.763, 11.88], [1.964, 8.007, 16.566], [2.013, 8.72, 19.297], [3.382, 7.731, 18.332], [7.172, 8.778, 17.052], [10.321, 4.088, 18.742], [10.402, 4.699, 20.914], [10.399, 7.423, 21.109], [10.41, 9.95, 20.91], [4.305, 7.25, 16.418], [1.657, 9.906, 22.865], [6.832, 2.395, 18.613], [3.402, 4.7, 20.916], [3.46, 4.021, 18.39], [10.402, 2.174, 21.108], [3.427, 0.278, 18.833], [6.71, 2.613, 16.692], [3.403, 7.42, 21.112], [8.65, 4.659, 22.87], [4.035, 4.332, 16.368], [6.907, 7.419, 21.103], [1.397, 2.037, 16.836], [1.053, 6.159, 16.566], [3.831, 9.611, 17.323], [1.657, 1.847, 22.918], [3.405, 0.701, 22.493], [9.548, 1.09, 13.828], [8.649, 7.103, 22.929], [6.03, 5.864, 14.606], [8.558, 8.621, 19.28], [8.464, 3.492, 19.276], [3.409, 9.945, 20.911], [6.903, 5.953, 22.498], [8.651, 3.289, 21.397], [5.471, 0.772, 18.849], [5.091, 8.456, 19.286], [7.867, 3.997, 14.761], [2.58, 5.896, 18.144], [6.902, 0.703, 22.497], [8.652, 8.539, 21.394], [9.883, 9.508, 17.312], [1.65, 4.655, 22.87], [8.657, 9.912, 22.862], [5.418, 2.92, 14.323], [6.744, 9.618, 18.773], [1.652, 8.536, 21.394], [10.103, 7.488, 15.854], [0.165, 1.037, 15.54], [1.671, 3.494, 19.334], [5.15, 1.852, 22.924], [5.152, 3.291, 21.396], [5.156, 8.537, 21.395], [1.646, 7.098, 22.924], [6.903, 9.949, 20.913], [10.398, 5.951, 22.5], [8.78, 7.601, 17.381], [1.474, 0.482, 18.234], [1.654, 3.289, 21.394], [3.4, 5.951, 22.501], [1.012, 4.052, 16.882], [8.651, 1.852, 22.924], [6.904, 4.697, 20.915], [10.036, 0.211, 18.87], [8.07, 0.743, 18.765], [2.501, 0.808, 13.931], [3.272, 2.094, 17.818], [3.726, 3.448, 14.56], [5.206, 3.511, 19.221], [9.1, 0.344, 10.055], [3.541, 8.786, 15.732], [3.668, 5.27, 14.054], [4.636, 5.797, 15.557], [7.922, 4.202, 11.967], [5.485, 3.684, 12.037], [6.946, 9.733, 15.052], [0.096, 3.695, 12.492], [10.191, 2.127, 18.034], [3.918, 0.583, 10.463], [2.724, 2.103, 15.141], [2.267, 9.964, 15.054]]}, "structure_after_r2SCAN": {"cell_angstrom": [10.5, 10.5, 28.0], "elements": "Si O O O O Si Si O O O Si O Si O O Si Si O Si Si O O O O O O O Si O O Si O O O O O O O Si O Si Si O O Si O Si O O O O Si O O O O Si O O O Si O O Si O O Si O O Si Si Si O Hf Hf O O O O O O O O Hf O Hf O O O O O Hf O Hf O Hf O O O O O Hf Hf O O Hf Hf O O O O O Hf Hf O O O O Hf Hf O O O O Hf Hf O O O O Hf Hf O O Hf Hf O Hf Hf O O O Hf O Al O Al O Na Al O Al O Na Na O O Na O O", "tags": "0000010110110111001010101011001011000011011001010110110111100001101001002212221211111122212121211221211122121112221111221221121112222221122122111111111111111111", "positions_angstrom": [[2.89, 8.423, 5.646], [7.888, 6.806, 5.994], [8.286, 2.009, 6.973], [9.665, 8.575, 5.498], [4.387, 8.602, 5.071], [6.572, 2.853, 14.959], [6.776, 9.222, 8.528], [5.665, 2.197, 10.509], [7.42, 1.553, 14.43], [8.072, 8.752, 7.664], [3.861, 9.102, 13.032], [1.027, 6.11, 14.472], [1.938, 3.24, 6.713], [6.999, 0.286, 9.125], [9.36, 9.807, 13.907], [9.673, 5.423, 9.642], [1.843, 8.073, 8.187], [3.144, 2.26, 6.234], [7.713, 5.895, 11.867], [1.388, 6.0, 6.188], [1.185, 2.532, 10.582], [4.971, 0.527, 5.481], [4.656, 8.457, 11.763], [1.742, 9.541, 5.289], [8.83, 6.327, 10.753], [8.966, 5.626, 8.182], [0.771, 5.692, 9.884], [7.307, 5.738, 14.742], [0.643, 9.047, 7.646], [0.4, 2.81, 6.409], [1.212, 2.827, 12.153], [2.182, 4.626, 5.95], [3.815, 6.463, 10.195], [7.68, 6.27, 16.204], [7.006, 9.18, 5.236], [5.868, 2.868, 5.925], [1.496, 6.551, 7.719], [10.315, 5.756, 5.89], [2.115, 6.522, 10.397], [6.104, 8.166, 9.603], [8.16, 8.385, 6.069], [9.04, 3.376, 11.508], [0.813, 1.413, 12.929], [10.125, 0.452, 6.018], [8.85, 5.644, 6.559], [2.39, 0.818, 8.936], [0.329, 9.528, 6.108], [1.904, 8.036, 9.797], [4.987, 1.571, 7.985], [2.65, 3.233, 12.745], [1.918, 6.243, 11.95], [9.874, 1.693, 6.99], [2.784, 7.949, 13.623], [6.193, 6.287, 11.385], [2.157, 7.042, 5.211], [8.02, 6.394, 13.381], [5.161, 7.337, 10.676], [9.373, 3.854, 9.99], [4.613, 9.354, 14.434], [5.635, 9.435, 7.401], [4.702, 1.822, 6.392], [6.578, 3.609, 8.287], [3.113, 8.473, 7.263], [2.238, 6.401, 13.498], [3.218, 10.522, 12.59], [1.97, 3.516, 8.298], [1.417, 2.011, 9.062], [10.328, 1.296, 8.475], [8.047, 4.34, 6.095], [6.122, 2.01, 9.04], [7.188, 3.207, 6.817], [5.518, 9.542, 5.787], [3.004, 2.378, 20.933], [10.003, 0.908, 22.326], [0.132, 9.481, 15.504], [6.499, 2.377, 20.938], [4.748, 4.865, 22.703], [4.754, 7.306, 22.754], [9.768, 6.208, 17.944], [4.755, 10.114, 22.7], [8.803, 1.81, 11.779], [1.642, 8.164, 16.434], [1.592, 8.893, 19.134], [2.991, 7.911, 18.215], [6.846, 8.95, 16.878], [9.929, 4.273, 18.576], [10.0, 4.906, 20.746], [9.998, 7.629, 20.941], [10.008, 10.157, 20.742], [3.984, 7.398, 16.325], [1.256, 10.112, 22.697], [6.456, 2.564, 18.484], [3.0, 4.906, 20.748], [3.094, 4.204, 18.267], [10.001, 2.38, 20.94], [3.069, 0.476, 18.686], [6.372, 2.732, 16.567], [3.001, 7.627, 20.944], [8.249, 4.865, 22.702], [3.744, 4.478, 16.276], [6.506, 7.625, 20.935], [1.054, 2.23, 16.705], [0.714, 6.321, 16.433], [3.47, 9.792, 17.194], [1.255, 2.053, 22.75], [3.004, 0.907, 22.325], [9.278, 1.199, 13.726], [8.247, 7.31, 22.761], [5.765, 6.044, 14.532], [8.164, 8.795, 19.124], [8.077, 3.679, 19.115], [3.007, 10.152, 20.743], [6.502, 6.159, 22.33], [8.25, 3.495, 21.228], [5.103, 0.954, 18.702], [4.715, 8.649, 19.129], [7.574, 4.122, 14.696], [2.226, 6.068, 18.003], [6.5, 0.91, 22.329], [8.251, 8.745, 21.226], [9.558, 9.674, 17.178], [1.249, 4.862, 22.702], [8.255, 10.118, 22.694], [5.143, 3.052, 14.205], [6.372, 9.793, 18.587], [1.251, 8.743, 21.226], [9.773, 7.655, 15.716], [-0.128, 1.164, 15.428], [1.273, 3.68, 19.169], [4.749, 2.058, 22.756], [4.75, 3.497, 21.228], [4.754, 8.743, 21.227], [1.245, 7.304, 22.756], [6.502, 10.155, 20.745], [9.996, 6.158, 22.332], [8.458, 7.783, 17.255], [1.111, 0.679, 18.088], [1.252, 3.495, 21.226], [2.998, 6.157, 22.333], [0.644, 4.234, 16.717], [8.249, 2.058, 22.755], [6.502, 4.903, 20.747], [9.669, 0.41, 18.705], [7.7, 0.915, 18.594], [2.281, 0.927, 13.826], [2.912, 2.285, 17.697], [3.459, 3.576, 14.487], [4.837, 3.705, 19.075], [9.097, 0.363, 10.054], [3.261, 8.931, 15.611], [3.416, 5.396, 13.996], [4.365, 5.946, 15.485], [7.731, 4.258, 11.921], [5.261, 3.776, 11.929], [6.752, 9.768, 14.794], [-0.137, 3.746, 12.449], [9.814, 2.311, 17.862], [3.935, 0.628, 10.442], [2.443, 2.228, 15.053], [1.99, 10.086, 14.917]]}, "run_times": ["melt and quench of 2 cells with the learned potential PET-MAD, 64 runs (160 atoms): 2,497 to 6,176 s each on 4 vCPUs (AMD EPYC, Intel Xeon).", "r²SCAN relaxation, 125 runs (160 atoms): 102 to 936 s each on 16 vCPUs (AMD EPYC, Intel Xeon).", "HSE06 single point, 4 runs (160 atoms): 386 to 855 s each on 16 vCPUs (AMD EPYC, Intel Xeon)."]}